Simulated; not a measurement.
{"formula": "NiV3(PO4)6", "space_group": "P1", "property": "magnetic ordering temperature, exchange couplings and magnons", "method": {"name": "r²SCAN+U (U = 2.4 eV on Ni and 1 eV on V) fit to collinear orders' energies, with a classical Monte Carlo", "program": "The DFT code and UppASD 6.0.2", "known_error": "On oxides and fluorides with a U it was mostly too low, and came within a quarter of the measured ordering temperature for 7 of 9 in our first test but only 1 of 11 in a second, where it gave 0.1 to 2 times the measured one, and it was far too high for a ferromagnetic iodide."}, "notes": ["The couplings are from the energies of collinear orders, with the relaxed crystal held. 14 runs were made, in cells of up to 68 atoms. The k-meshes have 24 points.", "The Curie–Weiss temperature is much rougher than an ordering temperature, and can have the wrong sign where couplings compete.", "With the same couplings, quantum spins S would have mean-field and Curie–Weiss temperatures (S + 1)/S times as large as these classical ones.", "With a U the couplings and magnons may still be too strong. Classical spins order too low, which can hide that in the temperature.", "The remaining notes are on the crystal's structure and ground state.", "In our tests on oxides, the gap in r²SCAN with a U missed measured ones by 0.5 eV on average, and was about as often too wide as too narrow.", "r²SCAN+U can choose the wrong magnetic order, or give one to a crystal that really has none.", "With a U, an order of the d orbitals can distort a crystal far more than it really does."], "caution": "Some of these results are doubtful; see the notes after them.", "values": {"curie_temperature_K": null}, "structure": {"cell": {"a": 8.195, "b": 8.241, "c": 8.537, "alpha": 61.47, "beta": 89.79, "gamma": 60.5}, "sites": [["Ni", "1a", 0, 0, 0], ["V", "1a", 0.2161, 0.5616, 0.6549], ["V", "1a", 0.4918, 0.0112, 0.4852], ["V", "1a", 0.7108, 0.5732, 0.1382], ["P", "1a", 0.1052, 0.0693, 0.3093], ["P", "1a", 0.3221, 0.0672, 0.8227], ["P", "1a", 0.3811, 0.5059, 0.3152], ["P", "1a", 0.604, 0.5118, 0.8162], ["P", "1a", 0.8241, 0.7956, 0.3127], ["P", "1a", 0.8843, 0.7929, 0.8181], ["O", "1a", 0.0861, 0.6546, 0.7982], ["O", "1a", 0.1286, 0.0445, 0.1443], ["O", "1a", 0.1484, 0.8619, 0.49], ["O", "1a", 0.1613, 0.0256, 0.8392], ["O", "1a", 0.1954, 0.6702, 0.1571], ["O", "1a", 0.2553, 0.1223, 0.3377], ["O", "1a", 0.2562, 0.2903, 0.8025], ["O", "1a", 0.3563, 0.4853, 0.5008], ["O", "1a", 0.3636, 0.0973, 0.6382], ["O", "1a", 0.4431, 0.4689, 0.7973], ["O", "1a", 0.4663, 0.2756, 0.345], ["O", "1a", 0.5141, 0.8887, 0.9853], ["O", "1a", 0.5298, 0.7385, 0.6357], ["O", "1a", 0.5481, 0.5469, 0.2822], ["O", "1a", 0.5871, 0.544, 0.9816], ["O", "1a", 0.6229, 0.9167, 0.3406], ["O", "1a", 0.7304, 0.9053, 0.6372], ["O", "1a", 0.8022, 0.3376, 0.8376], ["O", "1a", 0.8263, 0.6295, 0.274], ["O", "1a", 0.8344, 0.9783, 0.1534], ["O", "1a", 0.8631, 0.617, 0.9802], ["O", "1a", 0.8642, 0.9697, 0.8436], ["O", "1a", 0.901, 0.2701, 0.2728], ["O", "1a", 0.986, 0.6545, 0.497]], "relaxed_in": "r²SCAN+U (U = 2.4 eV on Ni and 1 eV on V)", "starting_structure": "a calculated one from the Materials Project"}, "ground_state": {"method": "r²SCAN+U", "program": "dft", "energy_above_hull_meV_per_atom": 60, "magnetic_order": "ferromagnetic"}, "notes_on_the_results": {"notes": ["The fit is too poor for any of the figures below to be given as a value. Such a misfit comes from couplings of more than two spins, from orbitals that are filled differently in different orders, or from longer couplings than could be fitted.", "They are fitted to E = −Σ J e·e over pairs of unit vectors, so a positive J favours parallel spins. There are 6 couplings, out to 8.6 Å, which take in those of longer bonds. Of the couplings, 3 are too small to tell from none, and taken as none. The fit misses the energies by 0.34 meV per spin, where those energies span 2.3 meV per spin. The spins are Ni 1.0 μB, by the orders' net moments.", "The chief couplings in meV, each with the first atom's number of such neighbours: Ni–Ni +0.35 (2 at 8.54 Å), +0.36 (2 at 8.58 Å), +0.37 (2 at 8.65 Å).", "All of one atom's couplings add up to: Ni +2.15 meV.", "In the model this order is stable against every small turn, so no spiral, canting or other order lies lower.", "In a classical Monte Carlo (UppASD) it orders at 6.0 K, against 8.3 K in mean field. The order's stiffness depends on distant couplings, which stand in for all longer ones, so the Monte Carlo's figure is rough. The Curie–Weiss temperature is +8.3 K for these classical spins.", "Magnons, by UppASD's linear spin-wave theory without anisotropy: their band is 8.6 meV wide, and the stiffness D of ħω = Dq² is 40 meV Å², the geometric mean of three principal values that run from 24 to 110. That is an exchange stiffness A of 0.04 pJ/m. But the long waves depend too much on distant couplings for that to be given as a value.", "The remaining notes are on the crystal's structure and ground state.", "The crystal's relaxation began in space group R3 with 34 atoms in the primitive cell, and didn't keep that symmetry.", "The spins lie 8.2 Å or more apart and hardly couple, so they would be paramagnetic at all but the lowest temperatures."]}, "run_times": {"this_property": ["r²SCAN+U single point, 14 runs (68 atoms, 24 k-points, spin-polarised): 54 to 73 s each on 16 vCPUs (AMD EPYC), summing to 15 min.", "UppASD, classical Heisenberg Monte Carlo temperature scan with the model's ground state and spin waves (1 spin and 3 couplings per cell, supercells of some thousands of spins): 18 s on 16 vCPUs (AMD EPYC).", "Together these used 4.0 vCPU-hours."]}}